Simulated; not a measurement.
{"formula": "SrPdAgAs2", "space_group": "P4/nmm", "property": "Bader charges", "method": {"name": "r²SCAN, with Bader's analysis of the density", "program": "our DFT code", "known_error": "In our tests on over 100 crystals, our DFT code's and VASP's mean charges of an element differed by 0.01 e in the median, and by about 0.3 e at most, in perchlorates, where our DFT code's match a calculation with all the electrons."}, "notes": ["Sites are numbered by element in the order of the structure's list, and are given only where an element's atoms differ by 0.05 e or more.", "A Bader charge is not an oxidation state: in a salt it's usually smaller, and in an alloy it also counts how the atoms share the space.", "Our own script averages the atoms' charges, and gives any maximum of the density on a bond between two like atoms of a non-metal or metalloid to those atoms.", "Electrons between the atoms, as in an electride, count as an atom's unless the density has a maximum there."], "structure": {"origin_choice": 2, "cell": {"a": 4.479, "c": 10.491}, "sites": [["Sr", "2c", 0.25, 0.25, 0.2583], ["Pd", "2c", 0.25, 0.25, 0.6123], ["Ag", "2a", 0.75, 0.25, 0], ["As", "2b", 0.75, 0.25, 0.5], ["As", "2c", 0.25, 0.25, 0.851]], "relaxed_in": "r²SCAN", "starting_structure": "a calculated one from the Open Quantum Materials Database"}, "values": {"mean_charges_e": {"Sr": 1.45, "Pd": -0.43, "Ag": -0.03, "As": -0.5}, "charges_of_unlike_sites_e": {"As1": -0.24, "As2": -0.75}, "mean_basin_volumes_Å3": {"Sr": 18.8, "Pd": 19.9, "Ag": 20.8, "As": 22.9}}, "ground_state": {"method": "r²SCAN", "program": "our DFT code", "energy_above_hull_meV_per_atom": 5, "magnetic_order": "none"}, "run_times": {"this_property": ["Our DFT code, r²SCAN single point with Bader charges (10 atoms, 432 k-points): 22 s on 4 vCPUs (AMD EPYC)."]}}